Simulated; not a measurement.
{"formula": "Ag2BO2F", "space_group": "Cmcm", "property": "Bader charges", "method": {"name": "r²SCAN, with Bader's analysis of the density", "program": "our DFT code", "known_error": "In our tests on over 100 crystals, our DFT code's and VASP's mean charges of an element differed by 0.01 e in the median, and by about 0.3 e at most, in perchlorates, where our DFT code's match a calculation with all the electrons."}, "notes": ["A Bader charge is not an oxidation state: in a salt it's usually smaller, and in an alloy it also counts how the atoms share the space.", "Our own script averages the atoms' charges, and gives any maximum of the density on a bond between two like atoms of a non-metal or metalloid to those atoms.", "The remaining notes are on the crystal's structure and ground state.", "r²SCAN puts Cu's and Ag's filled d levels too high, so such a compound's gap is typically 0.8 to 1.5 eV too narrow, and can close."], "structure": {"cell": {"a": 10.255, "b": 6.359, "c": 5.528}, "sites": [["Ag", "8g", 0.2227, 0.0675, 0.25], ["B", "4c", 0, 0.6891, 0.25], ["O", "8g", 0.1177, 0.7819, 0.25], ["F", "4c", 0, 0.4713, 0.25]], "relaxed_in": "r²SCAN", "starting_structure": "a calculated one from the Alexandria database"}, "values": {"mean_charges_e": {"Ag": 0.64, "B": 2.44, "O": -1.42, "F": -0.87}, "mean_basin_volumes_Å3": {"Ag": 21.4, "B": 1.6, "O": 15.4, "F": 15.1}}, "ground_state": {"method": "r²SCAN", "program": "our DFT code", "energy_above_hull_meV_per_atom": 89, "magnetic_order": "none"}, "run_times": {"this_property": ["Our DFT code, r²SCAN single point with Bader charges (12 atoms, 216 k-points): 16 s on 4 vCPUs (AMD EPYC)."]}}